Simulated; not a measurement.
{"formula": "Ca4PdAl3", "space_group": "Pmm2", "property": "orbital make-up of the electronic states", "method": {"name": "r²SCAN, with Löwdin's projections of the states", "program": "our DFT code", "known_error": "In our tests on 61 crystals, our DFT code and VASP agreed within 0.05 eV on a centre and 1 point on a share nine times in ten, but another choice of orbitals often changes a share by 10 to 60% of itself, and typically moves a centre by 0.1 eV, or by 0.3 for an early metal's d and 0.7 for a metal's p."}, "notes": ["Our DFT code projects the states on free atoms' orbitals, made orthogonal by Löwdin's method, and our own script averages over energy, so counts and shares are approximate.", "A shell's centre is the mean energy of the middle 80% of its filled states, over all its element's atoms, and its marks are the means around their 10% and 90% points. Its count includes its share of the bonds, so a formally empty shell has one too.", "Energies are from the Fermi level, and states are counted down to −12 eV, or −17 for Al 3p. A shell may have gaps between its marks, so its centre is a mean and needn't be a level. Weight in a distant band can pull a mark far out, and the centre too.", "Densities of states are of both spins, and are converged to about 5%, except beside narrow peaks and in dips. Those at the Fermi level are averaged over about 0.1 eV, so beside a steep edge they take in its tail.", "The rest of the states lies in shells that aren't named, such as most elements' outer s, or in no orbital, as between the atoms. Most metals' empty p shells aren't projected on, so their neighbours' counts and shares take in part of that weight.", "The empty d shell of Ca is projected on for the shares, and not for the counts.", "The d shell of Ca is wide enough to take in part of the neighbours' states, so its weight at the Fermi level can be too high."], "structure": {"cell": {"a": 4.244, "b": 4.437, "c": 11.487}, "sites": [["Ca", "1a", 0, 0, 0], ["Ca", "1b", 0, 0.5, 0.3039], ["Ca", "1c", 0.5, 0, 0.5174], ["Ca", "1d", 0.5, 0.5, 0.7984], ["Pd", "1a", 0, 0, 0.7058], ["Al", "1b", 0, 0.5, 0.6012], ["Al", "1c", 0.5, 0, 0.2192], ["Al", "1d", 0.5, 0.5, 0.0876]], "relaxed_in": "r²SCAN", "starting_structure": "a calculated one from the Alexandria database"}, "values": {"filled_shells": {"Pd 4d": {"electrons_per_atom": 9.6, "centre_eV": -3.23, "lower_mark_eV": -3.8, "upper_mark_eV": -2.4}, "Al 3p": {"electrons_per_atom": 2.9, "centre_eV": -1.67, "lower_mark_eV": -4.2, "upper_mark_eV": -0.3}}, "states_at_the_fermi_level_per_eV_per_atom": 0.52, "mean_states_per_eV_per_atom_in_ranges_from_the_fermi_level": {"−1.5 to 0 eV": 0.57, "−0.3 to 0 eV": 0.56, "0 to 0.3 eV": 0.55, "0 to 1.5 eV": 0.7}, "shares_at_the_fermi_level_percent": {"Al 3p": 46, "Ca 3d": 34, "Pd 4d": 3, "the rest": 17}, "states_at_the_fermi_level_per_eV_per_atom_of_its_element": {"Ca 3d": 0.35, "Pd 4d": 0.14, "Al 3p": 0.64}}, "ground_state": {"method": "r²SCAN", "program": "our DFT code", "energy_above_hull_meV_per_atom": 72, "magnetic_order": "none"}, "notes_on_the_results": {"notes": ["Within 1.5 eV of the Fermi level the density of states, per eV and atom and averaged over about 0.1 eV, is highest (0.84) at +1.20 eV. Within 1.5 eV of the Fermi level it is lowest (0.46) at −1.20 eV."]}, "run_times": {"this_property": ["Our DFT code, r²SCAN single point with density of states, 2 runs (8 atoms, 216 k-points, 1,440-point k-mesh for the density of states): 42 to 47 s each on 16 vCPUs (Intel Xeon).", "Of these, the runs added for the analysis of the shells (methods run: r²SCAN) used 13 vCPU-minutes.", "Of these, the runs added for the analysis of the Fermi level (methods run: r²SCAN) used 11 vCPU-minutes.", "A calculation may also rest on runs that weren't added for it."]}}